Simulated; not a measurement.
{"formula": "Ni2AlO4", "space_group": "Imma", "property": "plasma frequency and Fermi velocity", "method": {"name": "r²SCAN+U (U = 2.4 eV on Ni)", "program": "The DFT code and BoltzTraP2 26.3.1", "known_error": "In our tests on 28 metals, its plasma frequencies missed the measured ones by 13% in the median and were mostly too high, most of all in the magnets Fe and FeSn, at 1.7 and 2.6 times the measured."}, "notes": ["BoltzTraP2 interpolated the bands from 621 irreducible k-points. The sums over the Fermi surface are at 300 K, without spin–orbit coupling. The plasma frequency is Drude's, unscreened. All electrons are taken to have one mean free path λ, which isn't calculated. Correlations that make electrons heavier are left out.", "These figures depend on the U, and this method can leave a real Mott insulator metallic.", "These are the figures of the magnetic order that is given, and can change much with that order.", "The remaining notes are on the crystal's structure and ground state.", "r²SCAN+U can choose the wrong magnetic order, or give one to a crystal that really has none."], "caution": "Some of these results are doubtful; see the notes after them.", "structure": {"cell": {"a": 6.086, "b": 5.737, "c": 7.641}, "sites": [["Ni", "4c", 0.25, 0.25, 0.25], ["Ni", "4e", 0, 0.25, 0.6018], ["Al", "4a", 0, 0, 0], ["O", "8h", 0, 0.022, 0.247], ["O", "8i", 0.2059, 0.25, 0.002]], "relaxed_in": "r²SCAN+U (U = 2.4 eV on Ni)", "starting_structure": "a calculated one from the Materials Project"}, "values": {"plasma_frequency_eV": 1.41, "rms_fermi_velocity_1e5_m_per_s": 2.05, "resistivity_times_mean_free_path_1e-16_ohm_m2": 54.5, "lowest_plasma_frequency_eV": 0.98, "highest_plasma_frequency_eV": 1.88, "resistivity_times_mean_free_path_along_best_axis_1e-16_ohm_m2": 36.0, "resistivity_times_mean_free_path_along_worst_axis_1e-16_ohm_m2": 86.7, "spin_polarisation_of_current_percent": -100}, "ground_state": {"method": "r²SCAN+U", "program": "dft", "energy_above_hull_meV_per_atom": 55, "magnetic_order": "ferrimagnetic"}, "notes_on_the_results": {"notes": ["The plasma frequency is 1.88 eV along a, 1.21 along c and 0.98 along b, with a root mean square of 1.41.", "The resistivity times λ is 36.0 × 10⁻¹⁶ Ω m² along a, 63.5 along c and 86.7 along b, with a harmonic mean of 54.5.", "The mean plasma frequency is 0.00 eV for the majority spin and 1.41 eV for the minority spin, which add in squares. In these sums the two spins have 0.00 and 0.17 states per eV and atom. With one relaxation time, the current's spin polarisation is 100%, in favour of the minority spin.", "In this method it has few carriers, whose number rests on a slight overlap of the bands, so these figures are only rough.", "The remaining notes are on the crystal's structure and ground state.", "The crystal comes out as a metal with its U, which suits insulators: a U favours moments, and an order of charges or orbitals that would open a gap can be missed."]}, "run_times": {"this_property": ["r²SCAN+U single point with band energies, 5 runs (14 atoms, 720 k-points, spin-polarised): from 23 s (bands at 95 k-points) to 62 s (bands at 621 k-points) on 16 vCPUs (AMD EPYC), summing to 2.9 min.", "BoltzTraP2, band interpolation and Boltzmann transport, 3 runs (14 atoms, 4 bands): from 3 s (95 irreducible k-points) to 5 s (621 irreducible k-points) on 4 vCPUs (AMD EPYC), summing to 12 s.", "Together these used 48 vCPU-minutes."]}}